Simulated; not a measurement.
{"formula": "Sr2AcPaO6", "space_group": "P2_1/c", "property": "relaxed structure and formation energy", "method": {"name": "r²SCAN", "program": "dft", "known_error": "On compounds of Pa to Cm in our tests, with or without rVV10, it missed over 50 measured formation enthalpies by 0.07 to 0.08 eV per atom and 147 volumes by 2.2% on average."}, "notes": ["A learned potential took the relaxation's first steps, and DFT finished it. No distortion of lower symmetry was looked for, except any that an order of spins or orbitals brings, so the crystal may be unstable against one.", "The values with spin–orbit coupling rest on a further run, with no atom moved. All the others leave it out. With Pa to Cm we haven't tested the coupling's effect on the formation energy against measurement, and it can differ much between functionals and between programs.", "The hull is built from a list of measured and predicted phases of these elements, in the same method. Most of those were relaxed by a learned potential and then loosely by DFT, which in a few left the potential's cell as it was.", "In our tests the cohesive energies of Th to Cm missed by up to 1 eV per atom.", "A label such as O1 counts that element's sites, in the structure's order.", "The formation energy is relative to fcc Sr (ferromagnetic in r²SCAN, unlike the real metal; the moments lower that metal by about 8 meV per Sr atom), fcc Ac, tetragonal Pa and O₂ molecules.", "Our list of phases has no other structure of this formula, so none was compared.", "Few compounds of Pa have been made, so a missing competing phase is likelier than usual.", "Actinium and protactinium have no stable isotopes, so this crystal is radioactive.", "Where empty 5f levels set the gap, that in r²SCAN can be far narrower than a hybrid functional's, and we haven't tested it against measurement.", "With spin–orbit coupling a gap in r²SCAN is usually too narrow, so it needn't be nearer the real one than the gap without."], "values": {"formation_energy_eV_per_atom": -3.543, "energy_above_hull_meV_per_atom": 21, "cohesive_energy_eV_per_atom": 6.6, "band_gap_eV": 3.79, "gap_is_direct": false, "least_direct_gap_eV": 3.86, "density_g_per_cm3": 7.07, "volume_Å3_per_atom": 17.12, "magnetic_order": "none", "formation_energy_with_spin_orbit_eV_per_atom": -3.554, "band_gap_with_spin_orbit_eV": 3.35, "least_direct_gap_with_spin_orbit_eV": 3.42, "dimensions_of_bonding": 3, "is_polar": false, "nearest_neighbours_Å": {"Pa–O": 2.16, "Ac–O": 2.46, "Sr–O": 2.49}, "neighbours": {"Sr": "8 O at 2.49 to 3.35 Å [1 more O at 3.81 Å]", "Ac": "6 O (2 at 2.46, 2 at 2.51 and 2 at 2.53 Å) [AcO₆ octahedron, angles 83 to 97°]", "Pa": "6 O (2 at 2.16 and 4 at 2.21 Å) [PaO₆ octahedron]", "O1": "1 Pa at 2.16 Å, 1 Ac at 2.46 Å and 3 Sr (1 at 2.49, 1 at 3.03 and 1 at 3.06 Å)", "O2": "1 Pa at 2.21 Å, 3 Sr (1 at 2.51, 1 at 2.83 and 1 at 3.35 Å) and 1 Ac at 2.51 Å", "O3": "1 Pa at 2.21 Å, 2 Sr at 2.49 and 2.59 Å and 1 Ac at 2.53 Å"}, "shortest_distances_of_other_pairs_Å": {"Sr–Ac": 3.59, "Sr–Pa": 3.66}, "lowest_mixture_of_other_formulas": [{"formula": "Sr4Pa2O9", "space_group": "P2_1/c", "share_of_atoms": 0.5, "formation_energy_eV_per_atom": -3.536, "structure_is_by_analogy": true}, {"formula": "Ac3PaO7", "space_group": "Cmcm", "share_of_atoms": 0.367, "formation_energy_eV_per_atom": -3.817, "structure_is_from": "Alexandria"}, {"formula": "SrO", "space_group": "Fm-3m", "share_of_atoms": 0.133, "formation_energy_eV_per_atom": -2.976, "structure_is_from": "the Materials Project"}], "energy_above_that_mixture_meV_per_atom": 21}, "structure": {"cell": {"a": 6.115, "b": 6.349, "c": 10.722, "beta": 124.64}, "sites": [["Sr", "4e", 0.2303, 0.0474, 0.7431], ["Ac", "2a", 0, 0, 0], ["Pa", "2d", 0.5, 0, 0.5], ["O", "4e", 0.1529, 0.1762, 0.4452], ["O", "4e", 0.2458, 0.7164, 0.4218], ["O", "4e", 0.3934, 0.0676, 0.2696]], "relaxed_in": "r²SCAN", "before_relaxation": {"source": "a calculated one from the Alexandria database", "space_group": "P2_1/c", "cell": {"a": 6.153, "b": 6.372, "c": 10.808, "beta": 124.68}, "sites": [["Sr", "4e", 0.2318, 0.0455, 0.7441], ["Ac", "2a", 0, 0, 0], ["Pa", "2d", 0.5, 0, 0.5], ["O", "4e", 0.1531, 0.1778, 0.4445], ["O", "4e", 0.2476, 0.7159, 0.4243], ["O", "4e", 0.3906, 0.0646, 0.2692]]}}, "notes_on_the_results": {"notes": ["Through its 8 O, Sr shares faces with 1 Ac and 1 Pa, edges with 4 Sr, 2 Ac and 2 Pa, and corners with 6 Sr, 1 Ac and 1 Pa. Through its 6 O, Ac shares faces with 2 Sr, edges with 4 Sr, and corners with 2 Sr and 6 Pa. Through its 6 O, Pa shares faces with 2 Sr, edges with 4 Sr, and corners with 2 Sr and 6 Ac.", "No moments survive from a start with parallel spins.", "The band gap is indirect, from Γ to the zone-boundary point k = (0.5, 0, 0). The least direct gap lies at Γ. Here k is in the reciprocal axes of the conventional cell."]}, "run_times": {"relaxation_and_ground_state": ["The learned potential PET-MAD, first guess at the structure, which DFT may not use (20 atoms): 11 s on 4 vCPUs (AMD EPYC).", "r²SCAN single point, 2 runs (20 atoms): 33 s (24 k-points) and 1.7 min (36 k-points, spin-polarised) on 4 vCPUs (Intel Xeon).", "r²SCAN single point (20 atoms, 120 k-points): 16 s on 16 vCPUs (Intel Xeon).", "r²SCAN relaxation (20 atoms, 36 k-points, 7 steps): 38 s on 16 vCPUs (Intel Xeon).", "r²SCAN single point with band energies, 2 runs (20 atoms, 36 k-points): 19 s (bands at 25 k-points) and 30 s (bands at 85 k-points) on 16 vCPUs (Intel Xeon).", "r²SCAN+SOC single point with band energies, 2 runs (20 atoms, 24 k-points): 3.5 min (bands at 14 k-points) and 16 min (with a search for the band edges over many further k-points) on 16 vCPUs (Intel Xeon).", "Together these used 5.9 vCPU-hours."]}}